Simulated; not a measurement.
{"formula": "NaLaCo4P4", "space_group": "P4/mmm", "property": "orbital make-up of the electronic states", "method": {"name": "r²SCAN, with Löwdin's projections of the states", "program": "our DFT code", "known_error": "In our tests on 61 crystals, our DFT code and VASP agreed within 0.05 eV on a centre and 1 point on a share nine times in ten, but another choice of orbitals often changes a share by 10 to 60% of itself, and typically moves a centre by 0.1 eV, or by 0.3 for an early metal's d and 0.7 for a metal's p."}, "notes": ["Our DFT code projects the states on free atoms' orbitals, made orthogonal by Löwdin's method, and our own script averages over energy, so counts and shares are approximate.", "A shell's centre is the mean energy of the middle 80% of its filled states, over all its element's atoms, and its marks are the means around their 10% and 90% points. Its count includes its share of the bonds, so a formally empty shell has one too.", "Energies are from the Fermi level, and states are counted down to −12 eV, or −17 for La 5d and P 3p. A shell may have gaps between its marks, so its centre is a mean and needn't be a level. Weight in a distant band can pull a mark far out, and the centre too.", "Densities of states are of both spins, and are converged to about 5%, except beside narrow peaks and in dips. Those at the Fermi level are averaged over about 0.1 eV, so beside a steep edge they take in its tail.", "The rest of the states lies in shells that aren't named, such as most elements' outer s, or in no orbital, as between the atoms. Most metals' empty p shells aren't projected on, so their neighbours' counts and shares take in part of that weight.", "The d shell of La is wide enough to take in part of the neighbours' states, so its weight in the filled states and at the Fermi level can be too high.", "The f shell of La is empty in the free atom, so its count is mixed in from other states, and its weight in the filled states and at the Fermi level depends much on the projection.", "The remaining notes are on the crystal's structure and ground state.", "r²SCAN puts the magnetic metals Cr, Fe and Co too low in energy beside many of their compounds, so one that has been made can seem unstable, most of all where that element is among its competing phases.", "r²SCAN can give a metal moments that are too large, or that the real one lacks, and can choose the wrong order."], "caution": "The crystal's structure or ground state is in some doubt; see the notes after the results.", "values": {"filled_shells": {"La 5d": {"electrons_per_atom": 2.2, "centre_eV": -3.05, "lower_mark_eV": null, "upper_mark_eV": -0.3}, "La 4f": {"electrons_per_atom": 0.2, "centre_eV": -1.87, "lower_mark_eV": -5.7, "upper_mark_eV": -0.2}, "Co 3d": {"electrons_per_atom": 8.0, "centre_eV": -2.26, "lower_mark_eV": -4.7, "upper_mark_eV": -0.7}, "P 3p": {"electrons_per_atom": 3.7, "centre_eV": -4.63, "lower_mark_eV": -6.5, "upper_mark_eV": -2.0}}, "states_at_the_fermi_level_per_eV_per_atom": 0.52, "mean_states_per_eV_per_atom_in_ranges_from_the_fermi_level": {"−1.5 to 0 eV": 0.85, "−0.3 to 0 eV": 0.61, "0 to 0.3 eV": 0.46, "0 to 1.5 eV": 0.54}, "shares_at_the_fermi_level_percent": {"Co 3d": 54, "P 3p": 22, "La 5d": 12, "La 4f": 2, "the rest": 10}, "states_at_the_fermi_level_per_eV_per_atom_of_its_element": {"La 5d": 0.64, "La 4f": 0.11, "Co 3d": 0.7, "P 3p": 0.28}}, "structure": {"cell": {"a": 3.775, "c": 10.278}, "sites": [["Na", "1a", 0, 0, 0], ["La", "1d", 0.5, 0.5, 0.5], ["Co", "4i", 0, 0.5, 0.228], ["P", "2g", 0, 0, 0.3368], ["P", "2h", 0.5, 0.5, 0.1178]], "relaxed_in": "r²SCAN", "starting_structure": "a calculated one, made by putting other elements into a structure from the Materials Project or the Crystallography Open Database and relaxing it with the learned potential PET-OMat"}, "ground_state": {"method": "r²SCAN", "program": "our DFT code", "energy_above_hull_meV_per_atom": 8, "magnetic_order": "ferromagnetic", "kind_of_order_is_decided_in_this_method": false}, "notes_on_the_results": {"notes": ["Part of La 5d lies far down, among the s bands, which pull its lower mark down to −9.4 eV, so that isn't given as a value.", "Within 1.5 eV of the Fermi level the density of states, per eV and atom and averaged over about 0.1 eV, is highest (1.66) at the lower end of that range. Within 1.5 eV of the Fermi level it is lowest (0.37) at +0.65 eV.", "The remaining notes are on the crystal's structure and ground state.", "The magnetic order is undecided, since the lowest states are too close to rank with confidence."]}, "run_times": {"this_property": ["Our DFT code, r²SCAN single point with density of states (10 atoms, 400 k-points, 2,023-point k-mesh for the density of states, spin-polarised): 58 s on 16 vCPUs (Intel Xeon)."]}}